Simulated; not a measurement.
{"formula": "LaPrI6", "space_group": "Amm2", "property": "band gap", "method": {"name": "HSE06, without phonons or spin–orbit coupling, but for the values that name the coupling", "program": "our DFT code", "known_error": "In our tests on six semiconductors with 4f electrons in the core, HSE06's gap was narrower than the measured one, mostly an edge of absorption, by 0.35 eV on average and by up to 0.6."}, "notes": ["HSE06's band edges were sought on its k-mesh, at points where the ground state's bands lie at or near their edges, and where its own levels pointed to a narrower gap. So a place that symmetry doesn't fix is usually taken from those bands, and is only rough.", "Real 4f levels can lie within the gap, and absorb light below it.", "Coordinates of k are in the reciprocal axes of the conventional cell.", "The remaining notes are on the crystal's structure and ground state.", "Pr is calculated as trivalent, with its 4f electrons held in the core, so their moment and levels are left out. Its PAW file is pslibrary's, regenerated with an added f projector that was set by agreement with VASP.", "The ground state's values with spin–orbit coupling are our DFT code's without it, plus the changes that VASP finds in r²SCAN, since our DFT code can't add it with our PAW files that hold 4f electrons in the core."], "caution": "The crystal's structure or ground state is in some doubt; see the notes after the results.", "values": {"band_gap_eV": 2.58, "gap_type": "indirect", "valence_top_at": "Γ", "conduction_bottom_at": "zone-boundary point k = (0, 0, 1)", "least_direct_gap_eV": 2.8, "least_direct_gap_at": "near k = (0, 0, 0.67)", "band_gap_with_spin_orbit_eV": 2.35, "least_direct_gap_with_spin_orbit_eV": 2.62}, "structure": {"cell": {"a": 10.047, "b": 4.389, "c": 14.051}, "sites": [["La", "2a", 0, 0, 0], ["Pr", "2b", 0.5, 0, 0.4852], ["I", "2a", 0, 0, 0.6645], ["I", "2b", 0.5, 0, 0.8226], ["I", "4c", 0.1863, 0, 0.3869], ["I", "4c", 0.316, 0, 0.0978]], "relaxed_in": "r²SCAN+rVV10", "starting_structure": "a calculated one from the Open Quantum Materials Database"}, "ground_state": {"method": "r²SCAN+rVV10", "program": "our DFT code", "energy_above_hull_meV_per_atom": 1, "band_gap_eV": 2.08, "band_gap_with_spin_orbit_eV": 1.85, "magnetic_order_without_4f_moments": "none"}, "notes_on_the_results": {"notes": ["The gap with spin–orbit coupling is HSE06's, less the 0.23 eV that the coupling takes from the gap in VASP's r²SCAN on this structure. That is only an estimate, and may be too wide, since VASP's band edges weren't searched for. The least direct gap with it is estimated in the same way. The coupling can't be added in our DFT code, since our PAW files with 4f electrons in the core are only scalar-relativistic.", "The remaining notes are on the crystal's structure and ground state.", "The ground state's band edges weren't searched for again with spin–orbit coupling, so its gap with that may be too wide."]}, "run_times": {"this_property": ["Our DFT code, HSE06 single point with band energies (8 atoms, 48 k-points, bands at 1 k-point): 4.3 min on 16 vCPUs (Intel Xeon)."]}}